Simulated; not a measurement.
{"formula": "BaEuCd4", "space_group": "P6/mmm", "property": "orbital make-up of the electronic states", "method": {"name": "r²SCAN, with Löwdin's projections of the states", "program": "our DFT code", "known_error": "In our tests on 61 crystals, our DFT code and VASP agreed within 0.05 eV on a centre and 1 point on a share nine times in ten, but another choice of orbitals often changes a share by 10 to 60% of itself, and typically moves a centre by 0.1 eV, or by 0.3 for an early metal's d and 0.7 for a metal's p."}, "notes": ["Our DFT code projects the states on free atoms' orbitals, made orthogonal by Löwdin's method, and our own script averages over energy, so counts and shares are approximate.", "A shell's centre is the mean energy of the middle 80% of its filled states, over all its element's atoms, and its marks are the means around their 10% and 90% points. Its count includes its share of the bonds, so a formally empty shell has one too.", "In our tests against measurement (in arXiv:1505.05245 and arXiv:2007.11150), r²SCAN put the d states of Zn and Cd 1.6 to 3.2 eV too high.", "Energies are from the Fermi level, and states are counted down to −12 eV, or −17 for Ba 5p, Eu 5d and Cd 4d. A shell may have gaps between its marks, so its centre is a mean and needn't be a level. Weight in a distant band can pull a mark far out, and the centre too.", "Densities of states are of both spins, and are converged to about 5%, except beside narrow peaks and in dips. Those at the Fermi level are averaged over about 0.1 eV, so beside a steep edge they take in its tail.", "The empty d shell of Ba is projected on for the shares, and not for the counts.", "The d shells of Ba and Eu are wide enough to take in part of the neighbours' states, so their weight in the filled states and at the Fermi level can be too high.", "These states are calculated without spin–orbit coupling, which would split Ba 5p and Eu 4f.", "The remaining notes are on the crystal's structure and ground state.", "r²SCAN puts Eu's filled 4f levels too high, which narrows the gap of a compound of divalent Eu or closes it, and its volume can be 5% too small.", "r²SCAN can choose the wrong magnetic order in a metal."], "caution": "Some of these results are doubtful; see the notes after them.", "structure": {"cell": {"a": 5.11, "c": 7.999}, "sites": [["Ba", "1a", 0, 0, 0], ["Eu", "1b", 0, 0, 0.5], ["Cd", "4h", "1/3", "2/3", 0.2977]], "relaxed_in": "r²SCAN", "starting_structure": "a guess, made by putting other elements into another crystal's structure, and relaxing or resizing it with learned potentials"}, "values": {"filled_shells": {"Ba 5p": {"electrons_per_atom": 6.0, "centre_eV": -14.29, "lower_mark_eV": -14.4, "upper_mark_eV": -14.2}, "Eu 5d": {"electrons_per_atom": 2.6, "centre_eV": -1.88, "lower_mark_eV": -5.5, "upper_mark_eV": -0.2}, "Eu 4f": {"electrons_per_atom": 6.9, "centre_eV": -0.44, "lower_mark_eV": -0.6, "upper_mark_eV": -0.3}, "Cd 4d": {"electrons_per_atom": 10.0, "centre_eV": -8.99, "lower_mark_eV": -9.4, "upper_mark_eV": -8.6}}, "states_at_the_fermi_level_per_eV_per_atom": 0.68, "mean_states_per_eV_per_atom_in_ranges_from_the_fermi_level": {"−1.5 to 0 eV": 1.26, "−0.3 to 0 eV": 1.01, "0 to 0.3 eV": 0.73, "0 to 1.5 eV": 0.6}, "shares_at_the_fermi_level_percent": {"Eu 5d": 27, "Ba 5d": 16, "Eu 4f": 11, "the rest": 46}, "states_at_the_fermi_level_per_eV_per_atom_of_its_element": {"Ba 5d": 0.67, "Eu 5d": 1.09, "Eu 4f": 0.44, "Cd 4d": 0.005}}, "ground_state": {"method": "r²SCAN", "program": "our DFT code", "energy_above_hull_meV_per_atom": 0, "magnetic_order": "antiferromagnetic"}, "notes_on_the_results": {"notes": ["Within 1.5 eV of the Fermi level the density of states, per eV and atom and averaged over about 0.1 eV, is highest (4.76) at −0.45 eV. It stays above half of that from −0.58 to −0.33 eV. Within 1.5 eV of the Fermi level it is lowest (0.27) at −1.30 eV.", "The rest of the states lies in shells that aren't named, such as most elements' outer s, or in no orbital, as between the atoms. At the Fermi level it is so large that the named shells are a poor description. Most metals' empty p shells aren't projected on, so their neighbours' counts and shares take in part of that weight.", "The remaining notes are on the crystal's structure and ground state.", "A non-collinear magnetic order, of which none was calculated, is likely to be lower.", "In its magnetic order, a distortion strains the crystal by up to 0.3%, which is averaged out in the structure that is given."]}, "run_times": {"this_property": ["Our DFT code, r²SCAN single point with density of states, 2 runs (12 atoms, 140 k-points, 936-point k-mesh for the density of states, spin-polarised): 74 s to 1.9 min each on 16 vCPUs (Intel Xeon).", "Of these, the runs added for the analysis of the shells (methods run: r²SCAN) used 20 vCPU-minutes.", "Of these, the runs added for the analysis of the Fermi level (methods run: r²SCAN) used 30 vCPU-minutes.", "A calculation may also rest on runs that weren't added for it."]}}